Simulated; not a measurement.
{"material": "R-3m Bi₃Se₄(0001) on P6₃/mmc Zr₂InN(0001)", "family": "joints between two conductors", "design": {"substrate": "Zr2InN", "film": "Bi3Se4", "fit": 1}, "method": "One abrupt interface between two stoichiometric slabs in vacuum, at 0 K, with the film strained to the substrate. Indices are on the axes of each space group's standard setting. Each crystal was relaxed beforehand in r²SCAN+rVV10 in VASP. The learned potential PET-MAD ranked its faces and endings, and with D3 chose the arrangement, and but for magnetic metals and some other magnets set the film's thinning and inner displacements and each slab's far face, which DFT holds as they are. r²SCAN+rVV10 in our DFT code (PAW, 480 eV, dipole correction) relaxed up to 6 Å on each side of the interface, and the same atoms of each slab alone, for up to three pairs of endings. The values are those of the pair with the highest work of separation less the cost of its two cuts, which is the potential's less what the bare slabs gain in DFT.", "check_against_measurements": {"summary": "The works were compared with published values for 30 pairs. The 6 pairs of solid elements, whose values rest on estimated surface energies, were 0.27 J/m² off (root mean square), but the 24 of a metal on a carbide, nitride or boride, mostly measured as liquid drops and then raised by 28% (the median by which the solid metals' calculated surface energies exceed their liquids' measured surface tensions), were 1.3 J/m² too high on average, and their differences hardly beat predicting none (1.15 against 1.26 J/m²). The work functions of 41 faces, nearly all of elements, were 0.31 eV off, and 0.11 eV too low on average. Works between other compounds, and the distance, are unchecked. About a fifth of the library was added after this comparison: most of its magnets, ordered alloys and semimetals, every crystal of over 24 atoms, and those with Pr, Nd or a noble gas.", "properties": {"work of separation": {"bar": "missed, with an error in a change of 1.18 J/m², against a bar of 0.45 and 1.44 for predicting no change", "least_change_taken_as_resolved": "1.45 J/m²"}, "contact potential": {"bar": "missed, with an error in a change of 0.41 eV, against a bar of 0.30 and 0.82 for predicting no change", "least_change_taken_as_resolved": "0.45 eV"}}}, "warnings": ["Nothing tests how far the two crystals would react in time, or whether this interface could be grown. Other faces, endings or oxygen contents can give very different values."], "caution": "Some of these results are doubtful; see the notes after them.", "substrate": {"formula": "Zr2InN", "space_group": "P6_3/mmc", "lattice_lengths_A": [3.285, 3.285, 14.876], "face": "(0001)", "cells_in_the_ending": 1, "outer_planes_before_relaxing": "Zr, N at 1.3 Å, Zr at 2.5 Å", "on_the_relaxed_bare_face": "each element's outermost atom lies at a depth of 0.0 Å for Zr, 1.2 Å for N and 4.9 Å for In", "bare_work_function_eV": 4.58}, "film": {"formula": "Bi3Se4", "space_group": "R-3m", "lattice_lengths_A": [4.327, 4.327, 37.874], "face": "(0001)", "cells_in_the_ending": 1, "outer_planes_before_relaxing": "Se, Bi at 1.4 Å", "on_the_relaxed_bare_face": "each element's outermost atom lies at a depth of 0.0 Å for Se and 1.4 Å for Bi", "note": "The lattice lengths are the unstrained crystal's, and the bare levels the strained film's.", "bare_work_function_eV": 4.75}, "fit": "4 cells of Bi₃Se₄(0001) on 7 of Zr₂InN(0001), with [2-1-10] along [5-4-10], in 65.4 Å² and 84 atoms; the film is strained by +0.4% and +0.4% in the plane and −0.6% along its normal", "values": {"work_of_separation_J_per_m2": 3.6, "shortest_distance_across_A": 2.64, "contact_potential_eV": 0.17}, "standard_errors": {}, "definitions": {"work_of_separation_J_per_m2": "The energy to part the interface into two relaxed slabs, with the film still strained.", "shortest_distance_across_A": "The shortest distance between an atom of the substrate and one of the film.", "contact_potential_eV": "The film's work function less the substrate's, on the bare faces that join."}, "search": ["the learned potential PET-MAD, with D3's dispersion, relaxed 32 placings of 2 pairs of endings, and has a work of separation of 3.54 J/m² for this one", "Zr₂InN ends, before relaxing and in one cell of its face, in Zr, N at 1.3 Å, Zr at 2.5 Å", "Bi₃Se₄ ends, before relaxing and in one cell of its face, in Se, Bi at 1.4 Å"], "other_endings": [], "bonding": "shortest distance across 2.64 Å (Se–Zr, the film's atom first); contacts within 1.17 times their covalent radii and 0.7 Å of both atoms' shortest: Se–Zr 18.3 per nm² at 2.64–2.73 Å, Bi–Zr 12.2 per nm² at 3.16–3.29 Å", "structure": {"cell_A": [[-1.643, 8.536, 0.0], [-6.571, -5.69, 0.0], [0.0, 0.0, 38.4]], "symbols": "In Zr N Zr In Zr N Zr In Zr N Zr In Zr N Zr In Zr N Zr In Zr N Zr In Zr N Zr In Zr N Zr In Zr N Zr In Zr N Zr In Zr N Zr In Zr N Zr In Zr N Zr In Zr N Zr Se Bi Se Bi Se Bi Se Se Bi Se Bi Se Bi Se Se Bi Se Bi Se Bi Se Se Bi Se Bi Se Bi Se", "substrate_atoms": 56, "positions_from_the_learned_potential_A": [[-4.93, -0.96, 6.76], [-3.29, -1.9, 9.25], [-4.93, -2.85, 10.47], [-4.93, -0.95, 11.74], [-3.29, -1.9, 14.21], [-4.92, -0.95, 16.66], [-4.94, -2.84, 17.92], [-3.29, -1.89, 19.16], [-6.58, 1.89, 6.76], [-4.93, 0.95, 9.25], [-6.57, -0.0, 10.47], [-6.57, 1.9, 11.74], [-4.93, 0.95, 14.21], [-6.56, 1.9, 16.67], [-6.55, 0.0, 17.94], [-4.91, 0.95, 19.17], [-3.29, 1.89, 6.76], [-1.65, 0.95, 9.25], [-3.29, -0.0, 10.47], [-3.29, 1.9, 11.74], [-1.64, 0.95, 14.21], [-3.27, 1.9, 16.67], [-3.28, -0.0, 17.92], [-1.61, 0.94, 19.16], [-4.93, 4.73, 6.76], [-3.29, 3.79, 9.25], [-4.93, 2.84, 10.47], [-4.93, 4.74, 11.74], [-3.29, 3.79, 14.21], [-4.93, 4.74, 16.66], [-4.91, 2.83, 17.93], [-3.28, 3.79, 19.17], [-6.58, -3.8, 6.76], [-6.57, 3.79, 9.25], [-1.64, 8.54, 10.47], [-6.57, -3.79, 11.74], [-6.57, 3.79, 14.21], [-6.56, -3.8, 16.66], [-0.01, -0.01, 17.92], [-6.56, 3.78, 19.18], [-1.65, 4.73, 6.76], [-6.57, -1.9, 9.25], [-1.64, 2.84, 10.47], [-1.64, 4.74, 11.74], [-6.57, -1.9, 14.21], [-1.64, 4.74, 16.66], [-1.63, 2.85, 17.93], [-6.57, -1.9, 19.16], [-1.65, -0.96, 6.76], [-1.65, 6.64, 9.25], [-3.29, 5.69, 10.47], [-1.64, -0.95, 11.74], [-1.64, 6.64, 14.21], [-1.65, -0.95, 16.65], [-3.3, 5.68, 17.92], [-1.67, 6.63, 19.13], [-2.39, -0.91, 31.64], [-4.85, 5.26, 30.26], [-2.39, 5.73, 28.29], [-3.21, 3.36, 26.67], [-4.82, 5.27, 25.11], [-1.63, 4.76, 21.69], [-4.91, 4.74, 21.06], [-6.5, 0.52, 31.64], [-0.75, 3.84, 30.26], [-4.85, -1.38, 28.29], [-5.67, -3.75, 26.67], [-7.3, -1.9, 25.2], [-4.97, -0.92, 21.69], [-6.55, -3.78, 21.06], [-3.21, 3.36, 31.64], [-4.03, 0.99, 30.26], [-1.57, 1.46, 28.29], [-2.39, -0.91, 26.67], [-4.12, 1.03, 25.17], [-3.15, 1.9, 21.77], [-1.7, -0.95, 21.06], [-5.68, -3.75, 31.64], [-1.57, 8.11, 30.26], [-5.67, 2.89, 28.29], [-6.49, 0.52, 26.67], [-1.58, 8.09, 25.12], [-5.55, 3.09, 23.39], [-6.62, 1.8, 21.02]], "relaxed_positions_A": [[-4.93, -0.96, 6.76], [-3.29, -1.9, 9.25], [-4.93, -2.85, 10.47], [-4.93, -0.95, 11.74], [-3.29, -1.9, 14.21], [-4.93, -0.94, 16.68], [-4.95, -2.84, 17.93], [-3.29, -1.89, 19.18], [-6.58, 1.89, 6.76], [-4.93, 0.95, 9.25], [-6.57, -0.0, 10.47], [-6.57, 1.9, 11.74], [-4.93, 0.95, 14.21], [-6.56, 1.9, 16.69], [-6.56, 0.01, 17.94], [-4.91, 0.95, 19.18], [-3.29, 1.89, 6.76], [-1.65, 0.95, 9.25], [-3.29, -0.0, 10.47], [-3.29, 1.9, 11.74], [-1.64, 0.95, 14.21], [-3.26, 1.9, 16.68], [-3.29, -0.0, 17.92], [-1.63, 0.96, 19.16], [-4.93, 4.73, 6.76], [-3.29, 3.79, 9.25], [-4.93, 2.84, 10.47], [-4.93, 4.74, 11.74], [-3.29, 3.79, 14.21], [-4.93, 4.74, 16.69], [-4.91, 2.84, 17.94], [-3.29, 3.79, 19.19], [-6.58, -3.8, 6.76], [-6.57, 3.79, 9.25], [-1.64, 8.54, 10.47], [-6.57, -3.79, 11.74], [-6.57, 3.79, 14.21], [-6.57, -3.79, 16.68], [-0.01, 0.0, 17.92], [-6.57, 3.79, 19.18], [-1.65, 4.73, 6.76], [-6.57, -1.9, 9.25], [-1.64, 2.84, 10.47], [-1.64, 4.74, 11.74], [-6.57, -1.9, 14.21], [-1.64, 4.75, 16.69], [-1.63, 2.86, 17.92], [-6.58, -1.89, 19.17], [-1.65, -0.96, 6.76], [-1.65, 6.64, 9.25], [-3.29, 5.69, 10.47], [-1.64, -0.95, 11.74], [-1.64, 6.64, 14.21], [-1.65, -0.94, 16.68], [-3.31, 5.68, 17.92], [-1.68, 6.64, 19.14], [-2.45, -0.91, 31.7], [-4.91, 5.26, 30.32], [-2.45, 5.73, 28.35], [-3.27, 3.36, 26.73], [-4.9, 5.24, 25.15], [-1.61, 4.78, 21.76], [-4.91, 4.73, 21.07], [-6.56, 0.51, 31.7], [-0.81, 3.84, 30.32], [-4.91, -1.38, 28.35], [-5.73, -3.76, 26.73], [-7.36, -1.89, 25.25], [-5.0, -0.98, 21.75], [-6.54, -3.78, 21.07], [-3.27, 3.36, 31.7], [-4.09, 0.99, 30.32], [-1.63, 1.46, 28.35], [-2.45, -0.91, 26.73], [-4.16, 1.02, 25.19], [-3.1, 1.9, 21.88], [-1.71, -0.93, 21.06], [-5.74, -3.76, 31.7], [-1.63, 8.1, 30.32], [-5.73, 2.88, 28.35], [-6.55, 0.51, 26.73], [-1.64, 8.1, 25.22], [-5.54, 3.05, 23.42], [-6.6, 1.8, 21.03]], "largest_force_eV_per_A": 0.053}, "notes_on_the_results": {"warnings": ["The joined cell has rearranged, moving an atom of Se in Bi₃Se₄ by 2.3 Å, and another search could end elsewhere."]}, "run_times": ["structure search with the learned potential PET-MAD and D3 (84 atoms): 117 s on 16 vCPUs (AMD EPYC).", "r²SCAN+rVV10 relaxation of a slab in our DFT code, 3 runs (28 to 84 atoms): 52 to 189 s each on 16 vCPUs (Intel Xeon).", "r²SCAN+rVV10 single point of a slab in our DFT code, 3 runs (28 to 84 atoms): 22 to 180 s each on 16 vCPUs (Intel Xeon)."]}